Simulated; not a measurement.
{"formula": "Sr3Si2B6O16", "space_group": "P-1", "property": "vacancy", "of": {"defect": "Sr vacancy", "site": ["Sr", "1a", 0, 0, 0], "charge": 0}, "method": {"name": "r²SCAN supercell, relaxed in a fixed cell", "program": "dft", "known_error": "In 25 pure metals the vacancy's energy was 0.3 eV from the measured one on average and up to 1.1 eV off, and five vacancies other than O's in compounds with a gap were 0.2 to 1.1 eV too low; no alloy or metallic compound was checked, and of magnetic compounds only two oxides, whose O vacancies were 0.3 and 0.9 eV too high."}, "notes": ["It is in a supercell of 108 atoms that repeats every 10.1 Å.", "In the compound the chemical potential of Sr is at most its element's, and wherever it is lower, the vacancy costs less by as much.", "Only the neutral defect was calculated, though in a crystal with a gap a charged one may cost less.", "An element's sites are numbered in the order in which the structure lists them.", "The remaining notes are on the crystal's structure and ground state.", "The gap in r²SCAN is typically 20 to 30% too narrow, by our tests."], "caution": "Some of these results are doubtful; see the notes after them.", "structure": {"cell": {"a": 4.943, "b": 7.312, "c": 8.329, "alpha": 76.55, "beta": 77.62, "gamma": 89.26}, "sites": [["Sr", "1a", 0, 0, 0], ["Sr", "2i", 0.0981, 0.5931, 0.7495], ["Si", "2i", 0.2894, 0.1855, 0.5538], ["B", "2i", 0.2775, 0.7434, 0.3068], ["B", "2i", 0.4667, 0.0867, 0.246], ["B", "2i", 0.4659, 0.3121, 0.9624], ["O", "2i", 0.0243, 0.3008, 0.6222], ["O", "2i", 0.1903, 0.3229, 0.9865], ["O", "2i", 0.2757, 0.1775, 0.363], ["O", "2i", 0.2866, 0.9794, 0.6822], ["O", "2i", 0.3332, 0.9352, 0.2039], ["O", "2i", 0.3628, 0.6109, 0.1963], ["O", "2i", 0.403, 0.7723, 0.909], ["O", "2i", 0.4226, 0.7069, 0.4483]], "relaxed_in": "r²SCAN", "starting_structure": "a guess, made by putting other elements into another crystal's structure, and relaxing or resizing it with learned potentials"}, "values": {"formation_energy_with_its_atom_put_in_its_element_eV": 11.22, "the_same_with_no_atom_moved_eV": 11.8, "element_as": "fcc Sr (space group Fm-3m, ferromagnetic in r²SCAN, unlike the real metal; the moments lower that metal by about 8 meV per Sr atom)", "change_of_net_moment_muB": 2.0}, "ground_state": {"method": "r²SCAN", "program": "dft", "energy_above_hull_meV_per_atom": 0, "magnetic_order": "none"}, "notes_on_the_results": {"notes": ["Of the sites that DFT relaxed, the cheapest is Sr1.", "Relaxing moves the nearest atoms: 8 O by 0.04 to 0.14 Å outwards.", "The crystal's gap in r²SCAN is 6.52 eV, and the vacancy leaves 2.0 empty states about 0.2 eV above the valence band. Its filled levels lie up to about 0.1 eV above the valence band.", "Many real oxides, nitrides and halides trap a hole on one or two anions beside a cation's vacancy, and a functional without exact exchange tends to spread it. So such a vacancy's empty levels may lie much deeper in the gap, and nothing here shows that it is a shallow acceptor.", "A learned potential (PET-OMat) gave DFT its first guesses, and found no other low minimum by pushing the atoms around this vacancy. Eight further starting structures for DFT had a new bond between two of the vacancy's anions. Those gave no clearly lower form. Also relaxed: Sr2 from its first guess, 0.40 eV higher (its largest move is O's 0.29 Å); Sr1 from a starting structure with bonded anions, 0.57 eV higher (its largest move is O's 1.08 Å and its shortest new contact is O–O at 1.48 Å); Sr2 from a starting structure with bonded anions, 1.77 eV higher (its largest move is O's 0.91 Å, its shortest new contact is O–O at 1.58 Å and its highest filled level lies about 0.4 eV above the valence band); Sr1 from a starting structure with bonded anions, 2.13 eV higher; Sr2 from a starting structure with bonded anions, 2.95 eV higher."]}, "run_times": {"this_property": ["The learned potential PET-OMat, relaxations of a supercell with a vacancy (107 atoms, 2 defect positions): 2.4 min on 16 vCPUs (Intel Xeon).", "r²SCAN relaxation in a fixed cell, 17 runs (8 k-points): from 33 s (107 atoms, 6 steps) to 2.6 min (107 atoms, spin-polarised, 9 steps) on 16 vCPUs (AMD EPYC), summing to 24 min.", "r²SCAN single point, 36 runs: from 12 s (27 atoms, 72 k-points) to 1.7 min (107 atoms, 8 k-points, spin-polarised) on 16 vCPUs (AMD EPYC), summing to 35 min.", "r²SCAN single point (27 atoms, 32 k-points): 14 s on 4 vCPUs (AMD EPYC).", "Together these used 17 vCPU-hours.", "Its runs, timed or not, include those on the perfect crystal, but not any shared ones behind its element's energy."]}}